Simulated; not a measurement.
{"formula": "Sr3Sn13", "space_group": "Amm2", "property": "orbital make-up of the electronic states", "method": {"name": "r²SCAN, with Löwdin's projections of the states", "program": "our DFT code", "known_error": "In our tests on 61 crystals, our DFT code and VASP agreed within 0.05 eV on a centre and 1 point on a share nine times in ten, but another choice of orbitals often changes a share by 10 to 60% of itself, and typically moves a centre by 0.1 eV, or by 0.3 for an early metal's d and 0.7 for a metal's p."}, "notes": ["Our DFT code projects the states on free atoms' orbitals, made orthogonal by Löwdin's method, and our own script averages over energy, so counts and shares are approximate.", "A shell's centre is the mean energy of the middle 80% of its filled states, over all its element's atoms, and its marks are the means around their 10% and 90% points. Its count includes its share of the bonds, so a formally empty shell has one too.", "Energies are from the Fermi level, and states are counted down to −17 eV. A shell may have gaps between its marks, so its centre is a mean and needn't be a level. Weight in a distant band can pull a mark far out, and the centre too.", "Densities of states are of both spins, and are converged to about 5%, except beside narrow peaks and in dips. Those at the Fermi level are averaged over about 0.1 eV, so beside a steep edge they take in its tail.", "The rest of the states lies in shells that aren't named, such as most elements' outer s, or in no orbital, as between the atoms. Most metals' empty p shells aren't projected on, so their neighbours' counts and shares take in part of that weight.", "The empty d shell of Sr is projected on for the shares, and not for the counts.", "The d shell of Sr is wide enough to take in part of the neighbours' states, so its weight at the Fermi level can be too high.", "These states are calculated without spin–orbit coupling, which would split Sn 5p.", "The remaining notes are on the crystal's structure and ground state.", "r²SCAN puts grey tin, the reference for Sn, about 0.1 eV per atom too far below white tin, the metal (against the real difference in Mehl et al., arXiv:2010.07168). So a metal's formation energy can be about 0.1 eV too high for each Sn atom, as our fit to measured intermetallics also finds, with a wide scatter. That changes its energy above the hull only where elemental Sn is a competing phase."], "values": {"filled_shells": {"Sn 5s": {"electrons_per_atom": 1.7, "centre_eV": -6.74, "lower_mark_eV": -9.8, "upper_mark_eV": -2.2}, "Sn 5p": {"electrons_per_atom": 2.6, "centre_eV": -2.76, "lower_mark_eV": -7.6, "upper_mark_eV": -0.6}}, "states_at_the_fermi_level_per_eV_per_atom": 0.44, "mean_states_per_eV_per_atom_in_ranges_from_the_fermi_level": {"−1.5 to 0 eV": 0.5, "−0.3 to 0 eV": 0.52, "0 to 0.3 eV": 0.4, "0 to 1.5 eV": 0.47}, "shares_at_the_fermi_level_percent": {"Sn 5p": 70, "Sr 4d": 14, "Sn 5s": 13, "the rest": 4}, "states_at_the_fermi_level_per_eV_per_atom_of_its_element": {"Sr 4d": 0.32, "Sn 5s": 0.069, "Sn 5p": 0.38}}, "structure": {"cell": {"a": 11.2, "b": 6.924, "c": 12.212}, "sites": [["Sr", "2a", 0, 0, 0], ["Sr", "4c", 0.2299, 0, 0.3401], ["Sn", "2a", 0, 0, 0.529], ["Sn", "2b", 0.5, 0, 0.1169], ["Sn", "2b", 0.5, 0, 0.5186], ["Sn", "4c", 0.2548, 0, 0.8209], ["Sn", "4d", 0, 0.2172, 0.7396], ["Sn", "4e", 0.5, 0.2244, 0.8175], ["Sn", "8f", 0.2582, 0.2227, 0.6004]], "relaxed_in": "r²SCAN", "starting_structure": "a calculated one from the Alexandria database"}, "ground_state": {"method": "r²SCAN", "program": "our DFT code", "energy_above_hull_meV_per_atom": 116, "magnetic_order": "none"}, "notes_on_the_results": {"notes": ["Within 1.5 eV of the Fermi level the density of states, per eV and atom and averaged over about 0.1 eV, is highest (0.63) at −1.10 eV. Within 1.5 eV of the Fermi level it is lowest (0.38) at +0.10 eV."]}, "run_times": {"this_property": ["Our DFT code, r²SCAN single point with density of states, 2 runs (16 atoms, 144 k-points, 726-point k-mesh for the density of states): 1.8 to 2.2 min each on 16 vCPUs (AMD EPYC).", "Of these, the runs added for the analysis of the shells (methods run: r²SCAN) used 29 vCPU-minutes.", "Of these, the runs added for the analysis of the Fermi level (methods run: r²SCAN) used 35 vCPU-minutes.", "A calculation may also rest on runs that weren't added for it."]}}